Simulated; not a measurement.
{"formula": "Mn2CrSbO6", "space_group": "P2_1/c", "property": "surface energy and band edges", "of": {"face": "(1 0 1)", "termination": "O, with O at 0.18 Å, O at 0.35 Å and Mn2CrSb at 0.56 Å beneath it as cut"}, "method": {"name": "r²SCAN+U (U = 1.7 eV on Mn and 1 eV on Cr) on a slab, with HSE06 for the band edges that are marked so", "program": "dft", "known_error": "Magnets with a gap are untested, and on ten faces of other crystals ionisation energies were on average 0.8 eV too low in r²SCAN and 0.4 eV off in HSE06, and up to 1.7 and 1.1 too low. No slab in those tests had a U."}, "notes": ["The slab was started in the crystal's magnetic order, and no other was tried at the face.", "The band edges are the crystal's own, and leave out the face's states in the gap.", "The moments are sizes, for each element's outermost atoms, however deep those lie. Each is within a sphere whose radius is about 0.4 of its atom's shortest bond, so a change in that bond at the face changes the value by that alone.", "With a U, the d or f electrons at a face may have several states, and no other was sought.", "The slab is bare and stoichiometric. A learned potential (PET-OMat) chose its cut and starting positions, from which r²SCAN+U relaxed it, with its middle held. A reconstruction may have been missed.", "The values leave out spin–orbit coupling.", "The remaining notes are on the crystal's structure and ground state.", "In our tests on oxides, the gap in r²SCAN with a U missed measured ones by 0.5 eV on average, and was about as often too wide as too narrow.", "r²SCAN+U can choose the wrong magnetic order, or give one to a crystal that really has none."], "caution": "Some of these results are doubtful; see the notes after them.", "structure": {"cell": {"a": 5.225, "b": 5.375, "c": 9.17, "beta": 124.25}, "sites": [["Mn", "4e", 0.2334, 0.0517, 0.7471], ["Cr", "2a", 0, 0, 0], ["Sb", "2d", 0.5, 0, 0.5], ["O", "4e", 0.1291, 0.1915, 0.4395], ["O", "4e", 0.2472, 0.694, 0.4344], ["O", "4e", 0.3714, 0.0543, 0.2512]], "relaxed_in": "r²SCAN+U (U = 1.7 eV on Mn and 1 eV on Cr)", "starting_structure": "a measured one from the Crystallography Open Database", "slab": {"atoms": 240, "thickness_A": 18.5, "surface_cell": {"a": 5.37, "b": 25.72, "gamma": 90.0}}}, "values": {"surface_energy_J_per_m2": 1.22, "ionisation_energy_eV": 6.04, "electron_affinity_eV": 3.63, "ionisation_energy_hse06_eV": 6.7, "electron_affinity_hse06_eV": 3.16, "gap_at_face_eV": 1.19, "filled_surface_states_above_valence_top_eV": 0.52, "empty_surface_states_below_conduction_bottom_eV": 0.69, "tensile_surface_stress_averaged_over_directions_N_per_m": -0.6, "outer_atoms_move_out_from_slab_middle_A": {"O": -0.23}, "moment_within_spheres_of_topmost_atoms_μB": {"Mn": 3.19, "Cr": 2.28}, "their_moment_within_spheres_in_the_crystal_μB": {"Mn": 4.21, "Cr": 2.43}}, "ground_state": {"method": "r²SCAN+U", "program": "dft", "energy_above_hull_meV_per_atom": 31, "magnetic_order": "antiferromagnetic"}, "notes_on_the_results": {"notes": ["Relaxing forms new Mn–O bonds of 1.88 Å in place of severed ones.", "It moves O atoms by up to 2.2 Å, so the values are of a face that has rearranged, and may no longer end as it was cut.", "The cut breaks 8.7 Mn–O (2.13 to 2.50 Å), 8.7 Sb–O (1.98 to 2.00 Å) and 2.9 Cr–O (2.03 Å) bonds per nm², besides 8.7 Mn–O (2.66 to 2.75 Å) contacts, for the two new faces together.", "Another cut of this face gives 1.22 J/m²."]}, "run_times": {"this_property": ["The learned potential PET-OMat, first guess at the structure, which DFT may not use (40 atoms): 8 s on 4 vCPUs (AMD EPYC).", "The learned potential PET-OMat, screening and relaxations of candidate slabs, 4 runs: from 2.3 min (at most 96 atoms, 1 face) to 11 min (at most 200 atoms, 10 faces) on 16 vCPUs (AMD EPYC), summing to 21 min.", "r²SCAN+U relaxation in a fixed cell, 8 runs (spin-polarised, cell with vacuum): from 97 s (80 atoms, 4 k-points, 6 steps) to 9.3 min (240 atoms, 3 k-points, 8 steps) on 16 vCPUs (AMD EPYC), summing to 43 min.", "r²SCAN+U single point, 15 runs (spin-polarised): from 21 s (40 atoms, 45 k-points) to 6.0 min (240 atoms, 4 k-points, cell with vacuum) on 16 vCPUs (AMD EPYC), summing to 36 min.", "r²SCAN+U single point (40 atoms, 32 k-points, spin-polarised): 1.7 min on 4 vCPUs (Intel Xeon Platinum 8488C).", "r²SCAN+U single point with band energies, 6 runs (spin-polarised): from 16 s (40 atoms, 16 k-points, bands at 1 k-point) to 22 min (240 atoms, 4 k-points, bands at 13 k-points, cell with vacuum) on 16 vCPUs (AMD EPYC), summing to 61 min.", "HSE06 single point with band energies (40 atoms, 16 k-points, bands at 2 k-points, spin-polarised): 78 s on 32 vCPUs (AMD EPYC).", "HSE06 single point, 2 runs (160 atoms, 3 k-points, spin-polarised, cell with vacuum): 7.1 to 12 min each on 32 vCPUs.", "HSE06 single point, 3 runs (80 atoms, spin-polarised, cell with vacuum): from 5.3 min (4 k-points) to 8.9 min (6 k-points) on 16 vCPUs (AMD EPYC), summing to 22 min.", "r²SCAN+U single point, 2 runs (spin-polarised): 81 s (40 atoms, 32 k-points) and 3.2 min (80 atoms, 8 k-points, cell with vacuum) on 4 vCPUs.", "r²SCAN+U single point (80 atoms, 8 k-points, spin-polarised, cell with vacuum): 79 s on 16 vCPUs (AMD EPYC).", "r²SCAN+U relaxation in a fixed cell, 2 runs (80 atoms, 6 k-points, spin-polarised, cell with vacuum): 1.8 min (5 steps) and 5.8 min (7 steps) on 16 vCPUs (AMD EPYC).", "Together these used 63 vCPU-hours.", "These runs were for 5 cuts of its faces together."]}}